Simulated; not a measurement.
{"material": "amorphous Si₆₃N₁₉H₁₀O₈ at 2.493 g/cm³", "family": "covalent amorphous films", "design": {"base": "Si", "second": "O", "second_percent": 8, "third": "H", "third_percent": 10, "fourth": "N", "fourth_percent": 19, "packing": 100}, "nominal_atomic_percent": {"H": 10.0, "N": 19.0, "O": 8.0, "Si": 63.0}, "method": "One cell of this glass, which learned potentials quenched from the melt and DFT then relaxed. One cell's values scatter about the glass's. Springs hindered gas molecules from forming while it was hot, and O from bonding to C or H. The density is an input. So fast a quench leaves far more dangling bonds than a real film has, and the composition may really crystallise or unmix. VASP then calculated the cells in r²SCAN+rVV10 at one k-point, without spin. A cell counts as relaxed if no force is over 0.15 eV/Å. A learned potential proposes how the ions follow a strain or a field, and directions in which it slides are pinned. That can leave one cell's modulus a fifth too high. The moduli are Voigt's averages, an upper bound. Neighbours are counted within 0.4 Å of the sum of their covalent radii but not across four-membered rings, and their means are over the atoms other than hydrogen. The mean bond length averages each kind of bond's median, and leaves out bonds to hydrogen. The formation energy is from the elements' crystals and molecules, whose runs had their own cutoff and k-meshes, with no correction. The electrons' responses are plain r²SCAN's. The spectrum is of independent electrons on a finer mesh, with the empty bands raised by HSE06's shift. The index is at 633 nm, from ε∞ in a finite field, with that spectrum's dispersion. A defect's absorption can pull a cell's index below √ε∞.", "check_against_measurements": {"summary": "Against measurements on deposited films, at their measured densities, this method's mean error, and its root-mean-square error in a change, were: Young's modulus 15% high and 31% (9 cases, and 4 with no value); index 31% high and 76% (10 cases, and 7 with no value); dielectric constant κ 4% low and 23% (13 cases, and 1 with no value). Over amorphous materials of all sorts, they were 1% high and 2% for 50 bond lengths, and 1% high and 13% for 53 coordination numbers. The index did no better than predicting no change. No formation energy or thermal conductivity was compared.", "properties": {"Young's modulus": {"bar": "missed, with an error in a change of 31%, against a bar of 22% and 143% for predicting no change", "least_change_taken_as_resolved": "37%"}, "dielectric constant κ": {"bar": "missed, with an error in a change of 23%, against a bar of 15% and 40% for predicting no change", "least_change_taken_as_resolved": "27%"}, "mean bond length": {"bar": "missed, with an error in a change of 2.7% among films, against a bar of 2% and 22% for predicting no change", "least_change_taken_as_resolved": "4%"}, "mean coordination number": {"bar": "missed, with an error in a change of 13% (15% among films), against a bar of 10% and 69% for predicting no change", "least_change_taken_as_resolved": "17%"}}, "failed": {"refractive index": "an error in a change of 76%, against a bar of 3.5% and 18% for predicting no change"}}, "atoms_in_the_cell": {"H": 11, "N": 21, "O": 9, "Si": 70}, "density_g_per_cm3": 2.493, "youngs_modulus_gpa": 117.993, "mean_coordination": 3.56, "mean_bond_length_angstrom": 2.052, "formation_energy_ev_per_atom": -0.49, "pressure_gpa": 0.988, "bulk_modulus_gpa": 82.17, "shear_modulus_gpa": 46.798, "failures": [], "structure_from_the_learned_potential": {"cubic_cell_side_angstrom": 11.717, "positions_angstrom": {"H": [[5.059, 10.08, 2.598], [6.847, 4.366, 10.973], [9.058, 9.336, 7.109], [3.194, 7.924, 0.174], [10.945, 9.973, 8.189], [11.557, 0.741, 6.996], [0.514, 2.325, 10.699], [0.838, 10.95, 9.658], [8.347, 3.392, 9.422], [9.451, 10.983, 9.578], [4.989, 1.617, 10.133]], "N": [[11.497, 4.789, 1.794], [11.525, 6.883, 6.242], [0.477, 9.48, 2.685], [1.451, 6.902, 1.765], [10.925, 6.961, 3.473], [1.122, 5.262, 11.05], [9.708, 1.154, 1.281], [0.139, 2.283, 3.068], [3.4, 3.313, 10.604], [1.717, 7.841, 4.372], [0.921, 11.467, 4.793], [0.732, 0.315, 1.324], [3.423, 5.337, 0.804], [1.79, 3.029, 1.04], [2.583, 1.336, 3.134], [3.986, 6.955, 3.049], [10.576, 9.363, 4.997], [3.242, 0.848, 0.319], [10.449, 11.538, 3.208], [5.533, 2.287, 0.798], [2.19, 4.577, 3.287]], "O": [[2.222, 10.001, 0.593], [8.629, 6.02, 10.259], [11.226, 9.81, 0.258], [7.493, 7.851, 8.682], [10.0, 7.339, 8.377], [5.57, 10.372, 5.488], [10.974, 7.084, 0.232], [0.315, 8.457, 9.942], [9.403, 8.545, 10.51]], "Si": [[11.591, 2.841, 9.464], [8.489, 4.516, 1.696], [0.387, 6.017, 0.702], [2.802, 5.93, 2.303], [3.34, 6.018, 6.119], [11.139, 1.019, 2.155], [2.259, 11.056, 5.93], [3.215, 1.121, 7.651], [6.77, 9.323, 11.395], [0.933, 1.788, 7.683], [3.779, 3.331, 8.88], [5.603, 10.618, 1.273], [7.621, 5.529, 11.496], [1.221, 1.403, 4.227], [8.207, 7.226, 5.185], [6.969, 7.793, 7.084], [2.415, 4.207, 11.656], [7.535, 3.827, 8.008], [9.919, 0.537, 6.66], [6.549, 4.593, 3.016], [5.577, 4.852, 8.672], [1.438, 7.389, 6.023], [8.682, 1.993, 5.269], [2.591, 5.205, 8.178], [5.632, 5.91, 6.62], [7.369, 0.942, 3.618], [7.232, 8.485, 3.436], [0.682, 7.794, 3.001], [3.49, 10.878, 0.021], [6.108, 7.187, 0.333], [10.449, 7.603, 5.025], [10.375, 5.322, 3.037], [4.098, 8.958, 8.384], [10.338, 3.7, 4.949], [0.568, 5.063, 9.324], [0.946, 3.678, 2.377], [8.95, 11.648, 2.307], [6.665, 0.966, 0.461], [4.109, 6.642, 9.251], [9.182, 4.721, 6.67], [0.752, 10.318, 1.206], [8.005, 9.652, 1.553], [7.282, 5.107, 5.176], [4.286, 2.046, 11.359], [7.156, 10.515, 4.639], [6.834, 0.102, 8.008], [3.954, 10.987, 9.486], [4.326, 2.318, 5.791], [5.669, 2.402, 2.561], [2.059, 9.212, 7.309], [3.476, 7.989, 4.367], [2.106, 1.373, 1.444], [11.49, 10.416, 3.972], [10.802, 6.129, 7.647], [4.174, 1.078, 3.791], [8.834, 7.424, 9.47], [10.915, 8.48, 11.117], [5.701, 6.846, 2.619], [5.885, 9.83, 7.115], [6.169, 11.346, 10.205], [2.733, 4.163, 4.915], [9.286, 10.174, 5.907], [4.061, 10.454, 4.522], [0.505, 9.724, 8.881], [8.661, 2.296, 0.555], [3.95, 6.718, 11.517], [9.352, 2.338, 10.0], [6.651, 2.125, 6.662], [9.0, 0.407, 8.746], [0.839, 3.091, 5.797]]}}, "structure_relaxed_by_dft": {"cubic_cell_side_angstrom": 11.717, "positions_angstrom": {"H": [[5.208, 9.995, 2.567], [6.794, 4.388, 10.962], [8.983, 9.468, 7.068], [3.183, 7.966, 0.209], [10.906, 9.976, 8.205], [0.34, 0.356, 7.471], [0.42, 2.299, 10.779], [0.801, 10.933, 9.701], [8.317, 3.463, 9.421], [9.463, 11.077, 9.372], [5.019, 1.567, 10.19]], "N": [[11.506, 4.801, 1.774], [11.586, 6.928, 6.261], [0.443, 9.48, 2.665], [1.449, 6.903, 1.767], [10.94, 6.949, 3.504], [1.132, 5.264, 11.047], [9.697, 1.109, 1.27], [0.123, 2.299, 3.054], [3.423, 3.303, 10.636], [1.759, 7.858, 4.346], [0.945, 11.452, 4.783], [0.718, 0.317, 1.331], [3.413, 5.36, 0.817], [1.798, 3.037, 1.043], [2.55, 1.35, 3.145], [4.006, 6.944, 3.059], [10.563, 9.374, 5.001], [3.227, 0.84, 0.336], [10.473, 11.558, 3.235], [5.544, 2.279, 0.831], [2.166, 4.576, 3.31]], "O": [[2.159, 9.996, 0.529], [8.615, 6.031, 10.256], [11.197, 9.817, 0.226], [7.45, 7.857, 8.68], [9.952, 7.318, 8.331], [5.557, 10.409, 5.424], [10.962, 7.089, 0.228], [0.296, 8.427, 9.919], [9.392, 8.554, 10.469]], "Si": [[11.553, 2.81, 9.505], [8.509, 4.487, 1.665], [0.395, 6.033, 0.695], [2.797, 5.936, 2.337], [3.291, 5.947, 6.181], [11.127, 1.028, 2.155], [2.306, 11.092, 5.928], [3.253, 1.24, 7.684], [6.883, 9.346, 11.511], [0.945, 1.698, 7.773], [3.887, 3.275, 8.923], [5.501, 10.572, 1.2], [7.606, 5.532, 11.486], [1.183, 1.391, 4.234], [8.232, 7.19, 5.272], [6.912, 7.851, 7.085], [2.435, 4.211, 11.662], [7.519, 3.955, 7.874], [9.965, 0.699, 6.429], [6.599, 4.566, 3.044], [5.588, 4.901, 8.717], [1.523, 7.426, 6.008], [8.52, 2.015, 5.177], [2.644, 5.11, 8.218], [5.585, 5.939, 6.63], [7.322, 0.905, 3.524], [7.218, 8.398, 3.507], [0.696, 7.805, 3.004], [3.456, 10.867, 0.016], [6.119, 7.202, 0.344], [10.476, 7.617, 5.056], [10.386, 5.322, 3.021], [4.06, 8.972, 8.359], [10.306, 3.633, 4.882], [0.602, 5.025, 9.338], [0.948, 3.687, 2.376], [8.986, 11.596, 2.333], [6.639, 0.908, 0.529], [4.087, 6.67, 9.269], [9.31, 4.669, 6.685], [0.711, 10.323, 1.191], [8.239, 9.49, 1.639], [7.281, 5.062, 5.245], [4.283, 2.033, 11.401], [7.132, 10.497, 4.565], [6.762, 0.209, 7.985], [4.023, 10.976, 9.497], [4.267, 2.35, 5.768], [5.648, 2.406, 2.588], [2.035, 9.257, 7.294], [3.535, 8.082, 4.338], [2.09, 1.378, 1.453], [11.505, 10.418, 3.984], [10.872, 6.159, 7.65], [4.141, 1.072, 3.791], [8.806, 7.426, 9.443], [10.897, 8.476, 11.096], [5.703, 6.785, 2.622], [5.828, 9.9, 7.074], [6.248, 11.314, 10.256], [2.658, 4.132, 4.96], [9.28, 10.282, 5.859], [4.014, 10.451, 4.43], [0.48, 9.727, 8.884], [8.662, 2.246, 0.527], [3.935, 6.755, 11.551], [9.271, 2.353, 9.933], [6.556, 2.242, 6.591], [8.988, 0.484, 8.517], [0.749, 2.994, 5.842]]}}, "run_times": ["melt and quenches on learned NEPs in LAMMPS, and an anneal on PET-MAD-S 1.6, 6 runs (109 to 111 atoms): 4,885 to 5,102 s each on 4 vCPUs (AMD EPYC).", "r²SCAN+rVV10 relaxation in VASP, 6 runs (109 to 111 atoms): 601 to 2,255 s each on 16 vCPUs (AMD EPYC).", "r²SCAN response to a field in VASP, 4 runs (109 to 111 atoms): 1,750 to 3,831 s each on 16 vCPUs (AMD EPYC).", "a step, with no result: 6,689 s on 16 vCPUs (AMD EPYC).", "r²SCAN+rVV10 force constants in VASP, 4 runs (109 to 111 atoms): 653 to 1,006 s each on 16 vCPUs (AMD EPYC).", "r²SCAN+rVV10 elastic constants in VASP, 6 runs (109 to 111 atoms): 1,196 to 1,731 s each on 16 vCPUs (AMD EPYC).", "HSE06 levels in VASP, 4 runs (109 to 111 atoms): 114 to 180 s each on 16 vCPUs (AMD EPYC, Intel Xeon).", "r²SCAN optical spectrum in VASP, 4 runs (109 to 111 atoms): 490 to 871 s each on 16 vCPUs (AMD EPYC)."]}